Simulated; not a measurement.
{"material": "amorphous Sb₂₂Te₃₂Se₂₄S₂₂", "nominal_atomic_percent": {"S": 22.0, "Sb": 22.0, "Se": 24.0, "Te": 32.0}, "how_its_cells_were_made": "A learned potential (a NEP) cooled 6 melts of about 100 atoms (starting temperature 1200 K) at 0.7 K/ps, under 0.3 GPa, and another, PET-MAD, annealed them. VASP, in r²SCAN+rVV10 without spin, then relaxed each glass's atoms and volume at 0 K. The melts were cooled under a load, which was chosen to bring six trial glasses near their measured densities. So fast a quench leaves more disorder than a real glass has, and the composition may really crystallise or unmix.", "cell": "Number 3 of 6. One cell's values scatter about the glass's.", "atoms_in_the_cell": {"S": 22, "Sb": 22, "Se": 24, "Te": 32}, "structure": {"method": "A learned potential's quench, last relaxed in r²SCAN+rVV10 by our DFT code.", "cubic_cell_side_angstrom": 14.566, "positions_angstrom": {"S": [[2.85, 2.71, 10.96], [9.8, 14.18, 1.32], [1.5, 4.51, 13.24], [11.82, 11.15, 11.31], [2.74, 12.78, 4.13], [14.04, 8.0, 5.93], [11.56, 1.43, 13.8], [14.3, 10.3, 2.96], [4.65, 3.35, 14.42], [2.97, 9.15, 4.05], [13.59, 13.81, 3.3], [12.56, 4.64, 14.13], [7.48, 14.47, 3.86], [3.74, 11.26, 7.16], [9.31, 6.06, 1.43], [12.23, 14.12, 6.48], [0.54, 4.09, 2.05], [9.11, 11.12, 13.97], [8.39, 5.13, 6.43], [7.55, 3.51, 9.55], [13.47, 14.22, 11.53], [12.58, 12.64, 0.11]], "Sb": [[6.07, 3.7, 5.17], [5.78, 1.98, 8.7], [2.15, 5.54, 11.09], [13.76, 11.66, 12.75], [1.88, 10.63, 5.72], [0.67, 6.59, 14.3], [3.86, 7.15, 5.45], [12.11, 9.9, 1.74], [14.52, 13.93, 5.57], [4.52, 13.17, 5.78], [11.34, 14.23, 4.16], [13.71, 2.64, 13.22], [7.03, 5.72, 8.49], [2.4, 2.48, 6.64], [0.92, 0.01, 9.97], [10.42, 13.3, 13.68], [8.12, 12.58, 2.36], [3.05, 4.48, 2.48], [14.54, 7.9, 3.49], [12.26, 12.93, 9.62], [10.77, 3.31, 0.6], [4.55, 11.07, 2.45]], "Se": [[2.52, 13.3, 11.65], [13.36, 9.16, 14.04], [13.26, 5.78, 11.05], [0.23, 2.1, 1.14], [2.03, 5.39, 4.72], [0.14, 12.42, 8.75], [7.37, 0.83, 6.9], [4.74, 5.71, 11.6], [6.02, 12.76, 0.84], [0.1, 2.03, 5.52], [2.95, 0.18, 7.66], [6.29, 11.38, 4.41], [12.34, 10.57, 5.41], [5.97, 8.95, 1.67], [6.41, 14.25, 9.81], [4.76, 4.86, 7.3], [7.48, 5.2, 0.52], [12.02, 2.67, 2.83], [2.72, 7.04, 1.39], [1.78, 7.92, 12.35], [12.04, 7.5, 2.79], [7.23, 10.73, 8.57], [2.65, 10.88, 0.04], [10.68, 11.63, 4.16]], "Te": [[9.06, 11.98, 7.44], [8.36, 8.86, 4.97], [13.42, 5.08, 6.92], [1.67, 8.13, 7.5], [11.57, 3.38, 10.63], [5.39, 14.46, 12.11], [9.74, 7.02, 9.28], [3.94, 1.93, 4.3], [10.01, 3.33, 4.28], [7.89, 2.12, 2.89], [12.87, 6.95, 8.92], [13.06, 2.68, 8.37], [9.95, 1.01, 10.23], [1.99, 0.34, 13.63], [4.94, 3.17, 11.96], [11.31, 10.44, 7.86], [4.11, 8.1, 9.26], [8.42, 10.79, 11.65], [5.45, 1.09, 0.68], [11.08, 7.94, 13.03], [7.61, 1.0, 13.5], [9.35, 8.43, 0.55], [8.16, 4.39, 12.71], [5.7, 10.56, 12.59], [4.26, 10.67, 10.29], [1.31, 12.84, 0.81], [5.73, 5.92, 3.44], [4.5, 8.17, 14.31], [8.45, 7.09, 11.79], [6.45, 8.69, 6.93], [10.01, 6.87, 6.04], [9.73, 1.56, 7.51]]}}, "density": {"method": "The volume that VASP's r²SCAN+rVV10 gave after the learned potential's quench.", "known_error": "It was about 4% under the measured density in 32 chalcogenide glasses and films.", "g_per_cm3": 5.03}, "thermal_conductivity": {"method": "Calculated by the harmonic theory of Allen and Feldman, in r²SCAN+rVV10 without spin, by our plane-wave PAW DFT code. That relaxed the cell's atoms again at its volume, to 0.003 eV/Å, and found its force constants by perturbation theory, at 300 eV and Γ. They were interpolated to 4×4×4 wavevectors. The long-ranged forces of the Born charges are left out in this cell, where the filled and empty levels at that k-point, which may be a defect's, lie within 0.5 eV, and the levels there are smeared by 0.05 eV. A mode's diffusivity sums its couplings to the others by the heat flux, and we gave that sum's delta function a Gaussian's standard deviation of 0.34 meV, which is four spacings of the lower half of the modes. The modes have Bose–Einstein statistics, and the structure is frozen at every temperature. Anharmonicity, the long free paths of sound waves, any electrons' heat and a film's interfaces are left out.", "known_error": "It usually reads low, and it failed its check on changes. For about 35 chalcogenide glasses and films at room temperature, it gave a median of about 0.75 of the measured value, and 0.6 to 1.15 for eight in ten. Most bulk selenides read about 0.7, as did Ge₂Sb₂Te₅, the best-measured film, while one laboratory's films and two Te-rich glasses mostly read high. It followed the changes among bulk Ge–Ga–Se glasses, but among like tellurides it did worse than assuming none. Other temperatures are unchecked, and many such glasses soften or crystallise below 600 K.", "cautions": ["Some of these results are doubtful; see the notes after them."], "at_300_k_w_per_m_k": 0.153, "along_x_y_and_z_at_300_k_w_per_m_k": [0.158, 0.148, 0.152], "by_temperature_w_per_m_k": {"100 K": 0.141, "150 K": 0.148, "200 K": 0.151, "250 K": 0.152, "300 K": 0.153, "400 K": 0.154, "500 K": 0.154, "600 K": 0.154}, "notes_on_the_results": {"cautions": ["In this cell, some interpolated modes away from Γ are imaginary, and are left out."]}}, "run_times": ["r²SCAN+rVV10 relaxation, perturbation theory and Allen–Feldman sums in our DFT code (100 atoms): 942 s on 16 vCPUs (AMD EPYC)."]}